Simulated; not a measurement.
{"formula": "Mn3AgN", "space_group": "Pm-3m", "property": "Bader charges", "method": {"name": "r²SCAN, with Bader's analysis of the density", "program": "our DFT code", "known_error": "In our tests on over 100 crystals, our DFT code's and VASP's mean charges of an element differed by 0.01 e in the median, and by about 0.3 e at most, in perchlorates, where our DFT code's match a calculation with all the electrons."}, "notes": ["A Bader charge is not an oxidation state: in a salt it's usually smaller, and in an alloy it also counts how the atoms share the space.", "Our own script averages the atoms' charges, and gives any maximum of the density on a bond between two like atoms of a non-metal or metalloid to those atoms.", "Electrons between the atoms, as in an electride, count as an atom's unless the density has a maximum there.", "The remaining notes are on the crystal's structure and ground state.", "r²SCAN can give a metal moments that are too large, or that the real one lacks, and can choose the wrong order.", "r²SCAN's large moments on Mn made several metals' volumes over 5% too large in our tests."], "values": {"mean_charges_e": {"Mn": 0.88, "Ag": -0.95, "N": -1.68}, "mean_basin_volumes_Å3": {"Mn": 11.3, "Ag": 20.9, "N": 10.2}}, "structure": {"cell": {"a": 4.024}, "sites": [["Mn", "3c", 0, 0.5, 0.5], ["Ag", "1a", 0, 0, 0], ["N", "1b", 0.5, 0.5, 0.5]], "relaxed_in": "r²SCAN", "starting_structure": "a measured one from the Crystallography Open Database"}, "ground_state": {"method": "r²SCAN", "program": "our DFT code", "energy_above_hull_meV_per_atom": 0, "magnetic_order": "ferromagnetic"}, "run_times": {"this_property": ["Our DFT code, r²SCAN single point with Bader charges (5 atoms, 12×12×12 k-mesh, spin-polarised): 21 s on 4 vCPUs (AMD EPYC)."]}}